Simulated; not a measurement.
{"material": "amorphous Zn₆₅In₂₅Sn₁₀ oxide", "nominal_atomic_percent": {"In": 11.24, "O": 55.06, "Sn": 4.49, "Zn": 29.21}, "how_its_cells_were_made": "The learned potential PET-MAD-S 1.6 cooled 6 melts of about 99 atoms (starting temperature 2700 to 3300 K) at 60 to 650 K/ps, with its pressure corrected to DFT's, to 45% of their starting temperature, and then to 300 K in a few ps. VASP, in r²SCAN+rVV10 without spin, then relaxed each glass's atoms and volume at 0 K. Springs kept the hot anions from pairing. So fast a quench leaves more disorder than a real glass has, and the composition may really crystallise or unmix.", "cell": "Number 6 of 6. One cell's values scatter about the glass's.", "atoms_in_the_cell": {"In": 10, "O": 53, "Sn": 5, "Zn": 28}, "structure": {"method": "A learned potential's quench, last relaxed in r²SCAN+rVV10 by our DFT code.", "cubic_cell_side_angstrom": 10.543, "positions_angstrom": {"In": [[4.59, 5.16, 4.76], [1.51, 7.35, 1.71], [0.46, 3.47, 8.97], [6.46, 3.36, 2.05], [3.1, 4.23, 10.52], [0.16, 9.34, 7.47], [5.45, 10.08, 8.3], [1.84, 10.27, 2.8], [0.35, 1.81, 5.6], [7.97, 2.63, 4.63]], "O": [[7.27, 3.37, 8.5], [5.59, 10.45, 1.22], [5.48, 4.95, 2.87], [4.5, 8.37, 9.37], [4.03, 3.27, 8.37], [9.67, 0.47, 6.8], [4.95, 5.31, 10.1], [4.32, 0.85, 6.91], [6.86, 6.28, 8.19], [10.43, 3.82, 1.1], [2.84, 5.75, 1.41], [7.85, 4.69, 0.65], [9.25, 3.16, 6.35], [2.01, 2.31, 10.07], [7.15, 0.5, 8.98], [9.57, 1.48, 3.9], [5.15, 9.75, 4.44], [3.5, 8.67, 6.5], [7.07, 1.31, 6.16], [1.55, 0.01, 8.49], [9.68, 5.11, 8.5], [8.38, 6.89, 2.84], [9.65, 1.93, 9.34], [1.85, 5.0, 9.05], [1.21, 5.35, 6.2], [3.14, 8.69, 2.25], [8.76, 6.6, 5.7], [1.51, 2.61, 7.24], [1.23, 9.02, 0.18], [6.07, 2.09, 3.77], [10.29, 6.69, 0.52], [3.4, 1.17, 2.54], [5.78, 6.91, 4.71], [9.37, 8.26, 8.65], [6.6, 8.92, 6.96], [8.49, 9.53, 1.11], [0.26, 8.84, 2.89], [8.33, 4.24, 3.3], [1.95, 0.57, 4.79], [7.77, 1.86, 1.45], [3.97, 0.39, 9.56], [6.48, 4.16, 5.46], [2.93, 6.51, 4.41], [3.72, 3.38, 5.38], [0.43, 0.83, 1.66], [5.65, 7.7, 1.86], [1.53, 7.7, 8.13], [0.27, 6.16, 3.23], [8.27, 9.26, 4.04], [3.99, 6.03, 6.96], [4.86, 2.98, 0.65], [0.57, 8.27, 5.65], [1.19, 3.21, 4.01]], "Sn": [[2.93, 1.56, 8.29], [2.23, 7.13, 6.29], [8.31, 1.67, 7.77], [9.38, 5.38, 1.88], [9.73, 7.76, 4.24]], "Zn": [[3.54, 10.28, 5.49], [0.45, 6.46, 9.17], [4.55, 8.02, 3.52], [4.86, 6.56, 8.69], [9.82, 5.1, 6.51], [8.87, 2.86, 0.32], [2.93, 2.31, 4.0], [8.05, 7.63, 7.39], [5.63, 3.47, 9.47], [7.3, 5.78, 4.16], [4.86, 6.01, 1.39], [4.12, 1.22, 0.73], [0.9, 0.57, 10.36], [5.21, 7.78, 6.27], [1.53, 5.07, 4.21], [9.35, 10.49, 2.65], [7.98, 5.3, 9.43], [7.29, 0.34, 0.35], [2.59, 8.94, 9.27], [7.35, 8.44, 2.26], [7.0, 10.0, 5.32], [2.79, 4.33, 7.18], [5.33, 0.49, 3.03], [0.13, 2.54, 2.53], [6.86, 4.72, 7.13], [5.32, 2.27, 5.78], [4.58, 8.86, 0.75], [9.77, 8.59, 0.03]]}}, "density": {"method": "The volume that VASP's r²SCAN+rVV10 gave after the learned potential's quench.", "known_error": "It was 4% from the measured density (root mean square) in 45 oxide glasses and dense films.", "g_per_cm3": 6.26}, "thermal_conductivity": {"method": "Calculated by the harmonic theory of Allen and Feldman, in r²SCAN+rVV10 without spin, by our plane-wave PAW DFT code. That relaxed the cell's atoms again at its volume, to 0.003 eV/Å, and found its force constants by perturbation theory, at 500 eV and Γ. They were interpolated to 4×4×4 wavevectors, with the long-ranged forces of the Born charges. A mode's diffusivity sums its couplings to the others by the heat flux, and we gave that sum's delta function a Gaussian's standard deviation of 1 meV, which is four spacings of the lower half of the modes. The modes have Bose–Einstein statistics, and the structure is frozen at every temperature. Anharmonicity, the long free paths of sound waves, any electrons' heat and a film's interfaces are left out.", "known_error": "It usually reads low, and it failed its check on films. For about 55 bulk oxide glasses at room temperature, it gave a median 0.8 of the measured value, and 0.65 to 1.1 for eight in ten. About a quarter of those were measured as diffusivities, which we multiplied by our own heat capacities. For 19 oxide and nitride films the median was 0.8 too, but that range was 0.5 to 1.6, and it predicted the changes between one laboratory's films no better than assuming none. In–Zn and In–Ga–Zn oxides read 0.45 to 0.75, and no oxide of Hf or Zr could be checked. Other temperatures are nearly unchecked, and the cold values can be much lower still, as Si₃N₄'s was at 100 K.", "at_300_k_w_per_m_k": 0.807, "along_x_y_and_z_at_300_k_w_per_m_k": [0.793, 0.836, 0.793], "by_temperature_w_per_m_k": {"100 K": 0.466, "150 K": 0.606, "200 K": 0.701, "250 K": 0.764, "300 K": 0.807, "400 K": 0.859, "500 K": 0.886, "600 K": 0.903}}, "dielectric_response": {"method": "Perturbation theory in r²SCAN+rVV10 by our DFT code, on a shifted 2×2×2 mesh, with the ions' part from the harmonic modes at Γ. One soft mode can dominate that part in a cell.", "known_error": "These weren't themselves checked against measurements. In 356 oxide cells both constants were a median 2% above those of a method in VASP, whose static constant erred by about 25% against measured oxides. That one was 1.6 to 1.8 times too high for five of nine films with much La or Zr, and only 0.4 to 0.6 of the four highest measured constants, those of Nb₂O₅, SrTa₂O₆, LaLuO₃ and a bismuth borate.", "electronic_dielectric_constant": 4.4, "static_dielectric_constant": 13.6, "mean_born_charges_e": {"In": 3.22, "O": -2.11, "Sn": 3.99, "Zn": 2.14}}, "notes_on_the_results": {"remarks": ["1 of the 6 melts showed Bragg peaks at first, and ended amorphous only when cooled again, faster."]}, "run_times": ["r²SCAN+rVV10 relaxation, perturbation theory with a field and Allen–Feldman sums in our DFT code (96 atoms): 577 s on 16 vCPUs (AMD EPYC)."]}